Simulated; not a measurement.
{"formula": "B6P", "space_group": "R-3m", "property": "sound speeds, the Debye temperature, and rough estimates of the thermal conductivity", "method": {"name": "Christoffel's equation for sound, starting from the crystal as relaxed in LDA", "program": "dft", "run_in": "LDA", "by_quantity": ["Debye temperature, longitudinal speed of sound, transverse speed of sound: LDA, from the elastic constants"], "in_general": "The elastic constants, from strained cells in the ground state's own method, give the speeds and the Debye temperature. Cahill's model gives the conductivity of a glass, and Slack's formula a rough one for the crystal, with no scattering calculated and the anharmonicity guessed from Poisson's ratio. In our test on 51 measured crystals, with r²SCAN's elastic constants, Slack's was typically off by a factor of 2.6, either way. The ground state's own program gives the stresses. Our own scripts fit the elastic constants to them, and apply the published formulas."}, "values": {"longitudinal_sound_speed_of_a_polycrystal_in_km/s": 13.3, "shear_sound_speed_of_a_polycrystal_in_km/s": 8.55, "Debye_mean_of_the_sound_speeds_in_km/s": 9.38, "highest_sound_speed_in_any_direction_in_km/s": 13.62, "lowest_sound_speed_in_any_direction_in_km/s": 8.3, "acoustic_impedance_of_a_polycrystal_in_MRayl": 35.7, "Debye_temperature_from_the_elastic_constants_in_K": 1370, "least_lattice_thermal_conductivity_at_300_K_by_Cahill's_model_in_W/(m_K)": 1.82, "lattice_thermal_conductivity_at_300_K_by_Slack's_formula_in_W/(m_K)": 113.2}, "structure": {"cell": {"a": 5.928, "c": 11.695}, "sites": [["B", "18h", 0.1042, 0.8958, 0.3825], ["B", "18h", 0.1553, 0.8447, 0.5284], ["P", "6c", 0, 0, 0.0951]], "relaxed_in": "LDA", "starting_structure": "a calculated one from the Materials Project"}, "notes_on_the_results": {"notes": ["Sound, from the elastic constants by the DFT code's LDA: in a polycrystal 13.30 km/s lengthwise and 8.55 in shear, from a bulk modulus of 213 GPa, a shear modulus of 196 GPa and a density of 2.68 g/cm³. Its acoustic impedance is 35.7 MRayl.", "The three waves' speeds in km/s are 13.55, 8.78 and 8.46 along a; 12.47, 8.69 and 8.69 along c. Over all directions they range from 8.30 to 13.62.", "Debye temperature: 1370 K, from a mean speed of 9.38 km/s, which is over the single crystal's directions and weights the slowest waves most.", "Cahill's model gives 1.82 W/(m K) at 300 K for the conductivity that its lattice would have as a glass, which is roughly the least that it could have.", "Slack's formula gives 110 W/(m K) at 300 K, for 14 atoms in the primitive cell and a Grüneisen parameter of 1.11, which is only guessed from Poisson's ratio, 0.15. No scattering of phonons was calculated."]}, "run_times": {"this_calculation": ["LDA relaxation in a fixed cell for the elastic constants, 4 runs (14 atoms, 175 k-points): from 4 s (4 steps) to 14 s (5 steps) on 16 vCPUs, summing to 33 s."]}}